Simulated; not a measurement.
{"formula": "NdIrSi", "space_group": "P2_13", "property": "orbital make-up of the electronic states", "method": {"name": "r²SCAN, with Löwdin's projections of the states", "program": "our DFT code", "known_error": "In our tests on 61 crystals, our DFT code and VASP agreed within 0.05 eV on a centre and 1 point on a share nine times in ten, but another choice of orbitals often changes a share by 10 to 60% of itself, and typically moves a centre by 0.1 eV, or by 0.3 for an early metal's d and 0.7 for a metal's p."}, "notes": ["Our DFT code projects the states on free atoms' orbitals, made orthogonal by Löwdin's method, and our own script averages over energy, so counts and shares are approximate.", "A shell's centre is the mean energy of the middle 80% of its filled states, over all its element's atoms, and its marks are the means around their 10% and 90% points. Its count includes its share of the bonds, so a formally empty shell has one too.", "Energies are from the Fermi level, and states are counted down to −12 eV, or −17 for Nd 5d and Si 3p. A shell may have gaps between its marks, so its centre is a mean and needn't be a level. Weight in a distant band can pull a mark far out, and the centre too.", "Densities of states are of both spins, and are converged to about 5%, except beside narrow peaks and in dips. Those at the Fermi level are averaged over about 0.1 eV, so beside a steep edge they take in its tail.", "The rest of the states lies in shells that aren't named, such as most elements' outer s, or in no orbital, as between the atoms. Most metals' empty p shells aren't projected on, so their neighbours' counts and shares take in part of that weight.", "The d shell of Nd is wide enough to take in part of the neighbours' states, so its weight in the filled states and at the Fermi level can be too high.", "These states are calculated without spin–orbit coupling, which would split Ir 5d.", "The remaining notes are on the crystal's structure and ground state.", "Nd is calculated as trivalent, with its 4f electrons held in the core, so their moment and levels are left out. Its PAW file is pslibrary's, regenerated with an added f projector that was set by agreement with VASP.", "The ground state's values with spin–orbit coupling are our DFT code's without it, plus the changes that VASP finds in r²SCAN, since our DFT code can't add it with our PAW files that hold 4f electrons in the core."], "caution": "The crystal's structure or ground state is in some doubt; see the notes after the results.", "values": {"filled_shells": {"Nd 5d": {"electrons_per_atom": 2.1, "centre_eV": -2.33, "lower_mark_eV": -6.2, "upper_mark_eV": -0.4}, "Ir 5d": {"electrons_per_atom": 8.2, "centre_eV": -2.88, "lower_mark_eV": -4.7, "upper_mark_eV": -1.3}, "Si 3p": {"electrons_per_atom": 2.8, "centre_eV": -3.28, "lower_mark_eV": -5.1, "upper_mark_eV": -0.6}}, "states_at_the_fermi_level_per_eV_per_atom": 0.26, "mean_states_per_eV_per_atom_in_ranges_from_the_fermi_level": {"−1.5 to 0 eV": 0.64, "−0.3 to 0 eV": 0.37, "0 to 0.3 eV": 0.21, "0 to 1.5 eV": 0.5}, "shares_at_the_fermi_level_percent": {"Nd 5d": 40, "Ir 5d": 27, "Si 3p": 24, "the rest": 10}, "states_at_the_fermi_level_per_eV_per_atom_of_its_element": {"Nd 5d": 0.31, "Ir 5d": 0.21, "Si 3p": 0.18}}, "structure": {"cell": {"a": 6.332}, "sites": [["Nd", "4a", 0.1235, 0.1235, 0.1235], ["Ir", "4a", 0.4312, 0.4312, 0.4312], ["Si", "4a", 0.8374, 0.8374, 0.8374]], "relaxed_in": "r²SCAN", "starting_structure": "a calculated one from the Materials Project"}, "ground_state": {"method": "r²SCAN", "program": "our DFT code", "energy_above_hull_meV_per_atom": 0, "magnetic_order_without_4f_moments": "none"}, "notes_on_the_results": {"notes": ["Within 1.5 eV of the Fermi level the density of states, per eV and atom and averaged over about 0.1 eV, is highest (0.93) at −0.60 eV. It stays above half of that from −1.53 to −0.23 eV, which reaches beyond those 1.5 eV. Within 1.5 eV of the Fermi level it is lowest (0.19) at +0.25 eV.", "The remaining notes are on the crystal's structure and ground state.", "Learned potentials relaxed some other structures of this formula and put them higher, and DFT didn't calculate them, so one may still be lower."]}, "run_times": {"this_property": ["Our DFT code, r²SCAN single point with density of states (12 atoms, 6×6×6 k-mesh, 11×11×11 k-mesh for the density of states): 24 s on 16 vCPUs (AMD EPYC)."]}}